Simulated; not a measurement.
{"formula": "CsRbFe2Se4", "space_group": "C2", "property": "magnetic ground state among collinear orders", "method": {"name": "r²SCAN+rVV10", "program": "dft", "known_error": "On insulators without a U in our tests, it told rightly whether a magnet has a net moment or is an antiferromagnet in 124 of 135, missed measured ordered moments by 0.4 μB on average, and gave an order to 9 of 22 that really have none. Its competing phases and elements may have used any of our builds. Put on one zero, their energies agreed within 0.13 meV per atom in nine of ten, but about one magnetic run in fifty ended in another state."}, "notes": ["The moments are spins alone, and a site's is that within a sphere whose radius is about 0.4 of its atom's shortest bond.", "A label such as Fe1 counts that element's sites, in the structure's order.", "Without a U, the gap in r²SCAN+rVV10 of a compound with moments on an open d shell can be several times too narrow."], "caution": "Some of these results are doubtful; see the notes after them.", "structure": {"cell": {"a": 7.516, "b": 12.268, "c": 5.718, "beta": 112.31}, "sites": [["Cs", "2a", 0, 0, 0], ["Rb", "2b", 0, 0.7161, 0.5], ["Fe", "2a", 0, 0.357, 0], ["Fe", "2b", 0, 0.3534, 0.5], ["Se", "4c", 0.1881, 0.4646, 0.3468], ["Se", "4c", 0.1944, 0.2484, 0.8495]], "relaxed_in": "r²SCAN+rVV10", "starting_structure": "a calculated one from the Open Quantum Materials Database"}, "values": {"magnetic_order": "ferrimagnetic", "kind_of_order_is_decided_in_this_method": true, "net_moment_μB_per_formula_unit": 0.0, "site_moments_μB": {"Fe1": 3.35, "Fe2": -3.35}, "list_of_orders": [{"order": "the ground state's order (spins opposed in all of the Fe1–Fe2 pairs at 2.86 Å, all at 6.95 Å and all at 7.16 Å)", "energy_meV_per_magnetic_atom": -624}, {"order": "spins opposed in all of the Fe1–Fe2 pairs at 2.86 Å, all at 6.95 Å and none at 7.16 Å", "energy_meV_per_magnetic_atom": -623}, {"order": "spins opposed in all of the Fe1–Fe2 pairs at 2.86 Å, none at 6.95 Å and half at 7.16 Å", "energy_meV_per_magnetic_atom": -616}, {"order": "spins opposed in half of the Fe1–Fe2 pairs at 2.86 Å, half at 6.95 Å and half at 7.16 Å", "energy_meV_per_magnetic_atom": -326}, {"order": "parallel spins", "energy_meV_per_magnetic_atom": 0}]}, "ground_state": {"method": "r²SCAN+rVV10", "program": "dft", "energy_above_hull_meV_per_atom": 4}, "notes_on_the_results": {"notes": ["By their coarse meshes of k-points, the list's energies can be several meV off.", "Its opposed Fe moments are equal, as in an antiferromagnet, and it counts as ferrimagnetic only because no symmetry relates their sites. Spins are opposed in all of the Fe1–Fe2 pairs at 2.86 Å.", "This is the lowest state found from 22 collinear starts. The list's distances and energies, per Fe, are from rougher runs with fewer k-points, on one structure close to the final one. With the two compared states relaxed and with the full k-points, this state lies 545 meV per Fe below parallel spins. The list leaves out further states, from −16.7 up. In the list, the state at 0 is a metal."]}}